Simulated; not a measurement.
{"formula": "Sr5Ga2Bi6", "space_group": "Pbam", "property": "orbital make-up of the electronic states", "method": {"name": "r²SCAN+rVV10, with Löwdin's projections of the states", "program": "our DFT code", "known_error": "In our tests on 61 crystals, our DFT code and VASP agreed within 0.05 eV on a centre and 1 point on a share nine times in ten, but another choice of orbitals often changes a share by 10 to 60% of itself, and typically moves a centre by 0.1 eV, or by 0.3 for an early metal's d and 0.7 for a metal's p."}, "notes": ["Our DFT code projects the states on free atoms' orbitals, made orthogonal by Löwdin's method, and our own script averages over energy, so counts and shares are approximate.", "A shell's centre is the mean energy of the middle 80% of its filled states, over all its element's atoms, and its marks are the means around their 10% and 90% points. Its count includes its share of the bonds, so a formally empty shell has one too.", "Energies are from the Fermi level, and states are counted down to −17 eV. A shell may have gaps between its marks, so its centre is a mean and needn't be a level. Weight in a distant band can pull a mark far out, and the centre too.", "Densities of states are of both spins, and are converged to about 5%, except beside narrow peaks and in dips. Those at the Fermi level are averaged over about 0.1 eV, so beside a steep edge they take in its tail.", "The rest of the states lies in shells that aren't named, such as most elements' outer s, or in no orbital, as between the atoms. Most metals' empty p shells aren't projected on, so their neighbours' counts and shares take in part of that weight.", "The empty d shell of Sr is projected on for the shares, and not for the counts.", "The d shell of Sr is wide enough to take in part of the neighbours' states, so its weight at the Fermi level can be too high.", "These states are calculated without spin–orbit coupling, which would split Bi 6p."], "caution": "The crystal's structure or ground state is in some doubt; see the notes after the results.", "values": {"filled_shells": {"Ga 4s": {"electrons_per_atom": 1.3, "centre_eV": -6.47, "lower_mark_eV": -10.9, "upper_mark_eV": -4.9}, "Ga 4p": {"electrons_per_atom": 2.1, "centre_eV": null, "lower_mark_eV": null, "upper_mark_eV": -1.5}, "Bi 6s": {"electrons_per_atom": 1.8, "centre_eV": -10.76, "lower_mark_eV": -11.8, "upper_mark_eV": -8.3}, "Bi 6p": {"electrons_per_atom": 4.2, "centre_eV": -2.03, "lower_mark_eV": -4.2, "upper_mark_eV": -0.9}}, "states_at_the_fermi_level_per_eV_per_atom": 0.073, "mean_states_per_eV_per_atom_in_ranges_from_the_fermi_level": {"−1.5 to 0 eV": 0.5, "−0.3 to 0 eV": 0.086, "0 to 0.3 eV": 0.078, "0 to 1.5 eV": 0.3}, "shares_at_the_fermi_level_percent": {"Bi 6p": 66, "Sr 4d": 18, "Ga 4s": 7, "Ga 4p": 4, "Bi 6s": 2, "the rest": 3}, "states_at_the_fermi_level_per_eV_per_atom_of_its_element": {"Sr 4d": 0.034, "Ga 4s": 0.032, "Ga 4p": 0.021, "Bi 6s": 0.004, "Bi 6p": 0.1}}, "structure": {"cell": {"a": 12.905, "b": 14.795, "c": 4.675}, "sites": [["Sr", "2a", 0, 0, 0], ["Sr", "4g", 0.0918, 0.2479, 0], ["Sr", "4g", 0.168, 0.5221, 0], ["Ga", "4h", 0.1743, 0.7096, 0.5], ["Bi", "4g", 0.1628, 0.8183, 0], ["Bi", "4h", 0.0178, 0.3988, 0.5], ["Bi", "4h", 0.1567, 0.0913, 0.5]], "relaxed_in": "r²SCAN+rVV10", "starting_structure": "a calculated one from the Alexandria database"}, "ground_state": {"method": "r²SCAN+rVV10", "program": "our DFT code", "energy_above_hull_meV_per_atom": 12, "magnetic_order": "none"}, "notes_on_the_results": {"notes": ["Part of Ga 4p lies far down, among the s bands, which pull its lower mark down to −10.7 eV, and can pull its centre too, which comes out at −3.64 eV, so neither is given as a value.", "Within 1.5 eV of the Fermi level the density of states, per eV and atom and averaged over about 0.1 eV, is highest (1.08) at −1.15 eV. It stays above half of that from −2.93 to −0.88 eV, which reaches beyond those 1.5 eV. Within 1.5 eV of the Fermi level it is lowest (0.056) at +0.05 eV.", "The remaining notes are on the crystal's structure and ground state.", "The ground state's bands, in r²SCAN+rVV10, touch or overlap only slightly, and that functional can close a real gap.", "Spin–orbit coupling takes the ground state's density of states at the Fermi level from 0.07 to 0.11 per eV per atom."]}, "run_times": {"this_property": ["Our DFT code, r²SCAN+rVV10 single point with density of states, 2 runs (26 atoms, 72 k-points, 350-point k-mesh for the density of states): 88 s to 2.7 min each on 16 vCPUs.", "Of these, the runs added for the analysis of the shells (methods run: r²SCAN+rVV10) used 23 vCPU-minutes.", "Of these, the runs added for the analysis of the Fermi level (methods run: r²SCAN+rVV10) used 43 vCPU-minutes.", "A calculation may also rest on runs that weren't added for it."]}}